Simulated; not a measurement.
{"formula": "Mg5Au4Zn", "space_group": "P4/mmm", "property": "plasma frequency and Fermi velocity", "method": {"name": "r²SCAN", "program": "The DFT code and BoltzTraP2 26.3.1", "known_error": "In our tests on 28 metals, its plasma frequencies missed the measured ones by 13% in the median and were mostly too high, most of all in the magnets Fe and FeSn, at 1.7 and 2.6 times the measured."}, "notes": ["BoltzTraP2 interpolated the bands from 795 irreducible k-points. The sums over the Fermi surface are at 300 K, without spin–orbit coupling. The plasma frequency is Drude's, unscreened. All electrons are taken to have one mean free path λ, which isn't calculated. Correlations that make electrons heavier are left out."], "values": {"plasma_frequency_eV": 7.84, "rms_fermi_velocity_1e5_m_per_s": 12.4, "resistivity_times_mean_free_path_1e-16_ohm_m2": 10.3, "lowest_plasma_frequency_eV": 7.54, "highest_plasma_frequency_eV": 7.99, "resistivity_times_mean_free_path_along_best_axis_1e-16_ohm_m2": 9.94, "resistivity_times_mean_free_path_along_worst_axis_1e-16_ohm_m2": 11.1}, "structure": {"cell": {"a": 3.298, "c": 16.052}, "sites": [["Mg", "1a", 0, 0, 0], ["Mg", "2g", 0, 0, 0.2004], ["Mg", "2g", 0, 0, 0.3983], ["Au", "2h", 0.5, 0.5, 0.1009], ["Au", "2h", 0.5, 0.5, 0.3025], ["Zn", "1d", 0.5, 0.5, 0.5]], "relaxed_in": "r²SCAN", "starting_structure": "a calculated one from the Alexandria database"}, "ground_state": {"method": "r²SCAN", "program": "dft", "energy_above_hull_meV_per_atom": 23, "magnetic_order": "none"}, "notes_on_the_results": {"notes": ["The plasma frequency is 7.99 eV in the ab plane and 7.54 along c, with a root mean square of 7.84. On their own k-mesh, these sums have 0.27 states per eV and atom at the Fermi level.", "The resistivity times λ is 9.94 × 10⁻¹⁶ Ω m² in the ab plane and 11.1 along c, with a harmonic mean of 10.3."]}, "run_times": {"this_property": ["r²SCAN single point with band energies (10 atoms, 288 k-points, bands at 56 k-points): 30 s on 4 vCPUs (AMD EPYC).", "r²SCAN single point with band energies, 6 runs (10 atoms, 288 k-points): from 9 s (bands at 128 k-points) to 20 s (bands at 795 k-points) on 16 vCPUs (AMD EPYC), summing to 1.7 min.", "BoltzTraP2, band interpolation and Boltzmann transport, 4 runs (10 atoms): from 12 s (6 bands, 128 irreducible k-points) to 22 s (7 bands, 795 irreducible k-points) on 4 vCPUs (AMD EPYC), summing to 59 s.", "Together these used 34 vCPU-minutes."]}}